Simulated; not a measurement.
{"formula": "Cu2CdSnTe3S", "space_group": "Cm", "property": "Bader charges", "method": {"name": "r²SCAN+rVV10, with Bader's analysis of the density", "program": "our DFT code", "known_error": "In our tests on over 100 crystals, our DFT code's and VASP's mean charges of an element differed by 0.01 e in the median, and by about 0.3 e at most, in perchlorates, where our DFT code's match a calculation with all the electrons."}, "notes": ["A Bader charge is not an oxidation state: in a salt it's usually smaller, and in an alloy it also counts how the atoms share the space.", "Our own script averages the atoms' charges, and gives any maximum of the density on a bond between two like atoms of a non-metal or metalloid to those atoms.", "The values leave out spin–orbit coupling.", "The remaining notes are on the crystal's structure and ground state.", "The ground state's two gaps alone don't show whether spin–orbit coupling has inverted the bands.", "r²SCAN+rVV10 puts Cu's and Ag's filled d levels too high, so such a compound's gap is typically 0.6 to 1.1 eV too narrow, and can close."], "structure": {"cell": {"a": 8.544, "b": 8.569, "c": 7.3, "beta": 125.2}, "sites": [["Cu", "4b", 0, 0.2241, 0], ["Cd", "2a", 0.4687, 0, 0.4588], ["Sn", "2a", 0.0053, 0, 0.4693], ["Te", "2a", 0.6062, 0, 0.1873], ["Te", "4b", 0.1336, 0.25, 0.763], ["S", "2a", 0.101, 0, 0.2046]], "relaxed_in": "r²SCAN+rVV10", "starting_structure": "a calculated one from the Open Quantum Materials Database"}, "values": {"mean_charges_e": {"Cu": 0.31, "Cd": 0.65, "Sn": 0.93, "Te": -0.45, "S": -0.87}, "mean_basin_volumes_Å3": {"Cu": 16.4, "Cd": 22.9, "Sn": 24.6, "Te": 37.2, "S": 26.4}}, "ground_state": {"method": "r²SCAN+rVV10", "program": "our DFT code", "energy_above_hull_meV_per_atom": 32, "magnetic_order": "none"}, "run_times": {"this_property": ["Our DFT code, r²SCAN+rVV10 single point with Bader charges (8 atoms, 180 k-points): 34 s on 4 vCPUs (AMD EPYC)."]}}